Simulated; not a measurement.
{"formula": "MgCd3Te4", "space_group": "I-42m", "property": "point defect", "of": {"defect": "In on Cd's site", "site": ["Cd", "2b", 0, 0, 0.5]}, "method": {"name": "HSE06 supercell at one k-point, with the atoms held where r²SCAN+rVV10 left them after a search in PBEsol, and corrected for its size", "program": "VASP 6.6.1, with our DFT code for the band gap and the permittivities, and pydefect 0.10.1 for the correction", "known_error": "Twenty donors' levels were 0.13 eV from measured ones on average, but the eight deeper than 0.1 eV were 0.3 off and the worst 1.2."}, "notes": ["The remaining notes are on the crystal's structure and ground state.", "The gap in r²SCAN+rVV10 is typically 20 to 30% too narrow, by our tests.", "With spin–orbit coupling a gap in r²SCAN+rVV10 is usually too narrow, so it needn't be nearer the real one than the gap without."], "caution": "Some of these results are doubtful; see the notes after them.", "structure": {"cell": {"a": 6.497, "c": 12.993}, "sites": [["Mg", "2a", 0, 0, 0], ["Cd", "2b", 0, 0, 0.5], ["Cd", "4d", 0, 0.5, 0.25], ["Te", "8i", 0.2472, 0.2472, 0.1237]], "relaxed_in": "r²SCAN+rVV10", "starting_structure": "a calculated one from the Alexandria database"}, "values": {"host_band_gap_eV": 2.01, "stable_charges": null, "transition_levels": [{"charges": "+1/0", "above_valence_band_eV": null, "below_conduction_band_eV": null}, {"charges": "0/-1", "above_valence_band_eV": null, "below_conduction_band_eV": null}]}, "ground_state": {"method": "r²SCAN+rVV10", "program": "our DFT code", "energy_above_hull_meV_per_atom": 2, "magnetic_order": "none"}, "notes_on_the_results": {"notes": ["Charges from +1 to −1 were calculated, in a supercell of 48 atoms whose images lie 12.2 Å apart. There, at one mean-value k-point, away from Γ, VASP relaxed ten defect structures with PBEsol, and then, with r²SCAN+rVV10, the best at each charge that the defect held. A relaxation stops, often at its first step in the second functional, once it is predicted to gain under 4 meV more in the first or 8 meV in the second, and that gain is counted. One that runs out of steps may have up to 50 meV left. The size correction (after Kumagai and Oba) uses a static permittivity of 9.5. Of two sites it is on the one that is lowest at a charge of +1, by 0.00 eV in PBEsol. Its other charges were started only there, and on another site its levels may differ.", "VASP then ran HSE06 on four of the defect's structures and on the perfect cell, with the atoms held. Those are the states that were stable in r²SCAN or might become so, and the hybrid hasn't tested any other charge. The valence-band top is the perfect cell's highest level, moved by r²SCAN's step from its k-point to the true top, and the gap of 2.0 eV is HSE06's by our DFT code. These values leave out spin–orbit coupling, which narrows the ground state's gap by 0.26 eV.", "As the Fermi level rises through the gap, the defect's charge seems to go from +1 to 0, then −1. (+1/0) isn't settled: at a charge of 0, the study in r²SCAN, with self-interaction taken out, traps its electron, and the hybrid binds it less than that study does, and by under 0.6 eV if at all, on a structure from that study. Whatever that state's energy, the charges +1 and −1 cross 1.98 eV above the valence-band top and 0.03 eV below the conduction-band bottom, so the donor level is at least that deep. (0/−1) isn't settled: at a charge of 0, the study in r²SCAN, with self-interaction taken out, traps its electron, and the hybrid binds it less than that study does, and by under 0.6 eV if at all, on a structure from that study. The charge of −1 may not be stable at all, since the state at a charge of 0 may lie lower.", "Counting from the valence-band top, the study from r²SCAN+rVV10's energies, in the same gap, has (+1/0) at 1.71 eV. That study's energy at a charge of 0 isn't plain r²SCAN's, whose self-interaction tends to spread a carrier. The trapped electron's energy is taken from its orbital, as calculated in the same structure without that carrier. Not all of that study's levels are settled.", "At a charge of +1, it has 4 Te at 2.83 Å, where Cd had 4 Te at 2.82 Å. At a charge of −1, it has 3 Te at 3.03 to 3.05 Å, 1 Mg at 3.17 Å and 2 Cd at 3.30 Å, where Cd had 4 Te at 2.82 Å (of which 1 Te is now 4.38 Å away), and lies 2.0 Å off the site.", "With self-interaction taken out, the study in r²SCAN traps an electron 0.30 eV from the conduction-band bottom, at a charge of 0. Methods can differ by half an eV or more on such a carrier, even on one structure.", "These further numbers aren't settled. A state at a charge of 0 isn't counted, since a carrier is bound less than in r²SCAN with its self-interaction taken out. If it is counted, then by HSE06's own states, at +1, 0 and −1, (+1/0) lies 0.04 eV below the conduction-band bottom, and (0/−1) lies 0.03 eV below the conduction-band bottom.", "At a charge of −1 it has moved so far that it is really an interstitial beside a vacancy. Only the nearest neighbours are listed, so longer bonds may be left out.", "No starting structure put a second electron into the first one's distortion, so a state with two may lie lower than any here, which would deepen its level or add one."]}, "run_times": {"this_property": ["Our DFT code, r²SCAN single point, 2 runs (8 atoms): 9 s (32 k-points) and 12 s (147 k-points) on 4 vCPUs (AMD EPYC).", "Our DFT code, r²SCAN single point with band energies, 3 runs (8 atoms): from 8 s (32 k-points, bands at 10 k-points) to 14 s (32 k-points, bands at 39 k-points) on 4 vCPUs (AMD EPYC), summing to 33 s.", "Our DFT code, HSE06 single point with band energies (8 atoms, 32 k-points, bands at 1 k-point): 45 s on 16 vCPUs (AMD EPYC).", "Our DFT code, r²SCAN DFPT Γ-point phonons, permittivity and Born charges with their ground state (8 atoms, 75 k-points, 7×7×7 k-mesh for the density and further k-points of its own for the field's response): 57 s on 16 vCPUs (AMD EPYC).", "pydefect, finite-size charge corrections, 16 runs: 2 to 3 s each on 4 vCPUs, summing to 35 s.", "Its runs, timed or not, include those on the perfect crystal, and the semilocal search for the defect's structures."]}}